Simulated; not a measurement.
{"formula": "NaScNp2O8", "space_group": "Cmmm", "property": "refractive index and optical absorption", "method": {"name": "r²SCAN by independent particles, moved to HSE06's gap, without excitons, local fields, phonons or spin–orbit coupling", "program": "dft", "known_error": "We have no test on magnets, and in our tests on 54 other crystals with direct gaps over 1.2 eV, it missed the refractive index measured below the gap by 3% on average."}, "notes": ["Spin–orbit coupling, which is left out, splits a partly filled f shell, and may change the gap and this spectrum markedly.", "The onsets share the error of HSE06's gap. We have no test on such magnets, and in our tests on four magnetic dioxides of actinides HSE06 missed the measured gap by 0.3 eV on average.", "The remaining notes are on the crystal's structure and ground state.", "A partly filled 5f shell has several states in r²SCAN, and a calculation can end in one that is up to 0.1 eV per atom above the lowest, with another gap and another ranking of the magnetic orders.", "The ground state's moments on neptunium are the spins alone, without the orbital moments that spin–orbit coupling brings. The real moments on neptunium, and their order, may be quite different, or they may vanish.", "r²SCAN puts the filled 5f levels of neptunium too high and the empty ones too low, so the real gap may be much wider than r²SCAN's, as it was by 1.5 to 2 eV in our tests of three dioxides.", "With spin–orbit coupling a gap in r²SCAN is usually too narrow, so it needn't be nearer the real one than the gap without.", "r²SCAN can choose the wrong magnetic order, or give one to a crystal that really has none."], "caution": "Some of these results are doubtful; see the notes after them.", "values": {"refractive_index_at_long_wavelengths": 2.14, "electronic_permittivity": 4.57, "refractive_index_at_589_nm": 2.21, "refractive_index_at_589_nm_by_polarisation": {"along a": 2.27, "along b": 1.98, "along c": 2.36}, "birefringence_at_long_wavelengths": 0.329, "birefringence_at_589_nm": 0.378, "abbe_number": 21, "onset_of_direct_absorption_at_1_per_μm_eV": 3.84, "onset_above_band_gap_eV": 0.71, "onset_of_direct_absorption_at_10_per_μm_eV": 4.2, "direct_absorption_at_589_nm_per_μm": 0, "efficiency_of_an_ideal_solar_cell_0.5_μm_thick_by_direct_absorption_percent": 0.7}, "structure": {"cell": {"a": 6.664, "b": 6.936, "c": 6.916}, "sites": [["Na", "2a", 0, 0, 0], ["Sc", "2d", 0, 0, 0.5], ["Np", "4l", 0, 0.5, 0.2495], ["O", "4i", 0, 0.3233, 0], ["O", "4j", 0, 0.3053, 0.5], ["O", "8o", 0.2117, 0, 0.268]], "relaxed_in": "r²SCAN", "starting_structure": "a calculated one from the Alexandria database"}, "ground_state": {"method": "r²SCAN", "program": "dft", "energy_above_hull_meV_per_atom": 42, "magnetic_order": "antiferromagnetic"}, "notes_on_the_results": {"notes": ["Every transition is moved up by 1.72 eV, which makes the least direct gap 3.15 eV, as in HSE06. That is also its band gap, to within 0.02 eV.", "The transition across r²SCAN's least direct gap is forbidden or nearly so: its Kane energy 2|p|²/m is under 0.01 eV. The first transition at that point whose mean Kane energy is 1 eV or more lies 2.59 eV higher.", "Direct absorption that is under 1 per μm, but can still matter in a thick piece, begins at the least direct gap of 3.15 eV.", "Some polarisation reaches 1 per μm at 3.82 eV, and at 4.06 eV all of them do, a spread of 0.25 eV. By axis, it is first reached at 3.85 eV along a, 3.82 eV along b and 4.06 eV along c. In between, the strongest absorption falls back to 1.8 per μm, at 4.00 eV.", "Up to 10 eV, the mean ε₂, smoothed by 0.1 eV, has peaks of 4.4 at 5.1 eV and 5.1 at 8.2 eV.", "Sunlight (AM1.5G) offers 1.2 mA/cm² above the band gap of 3.13 eV, of which a film 500 nm thick on a mirror, with no reflection at its front, absorbs 0.3. With only the radiative loss of a perfect absorber with that gap, a film's efficiency would be 0.7%. That is as uncertain as the absorption near the edge.", "The shift exceeds the gap that it corrects, so the strength of the absorption near the edge is uncertain. Where that absorption is strong, the index is uncertain too, even at long wavelengths. In a magnet one shift for all transitions is crude, and those within an ion's own shell, which colour many such crystals, are missing. With Np, spin–orbit coupling could lower the edge by anything from almost nothing to about 1.2 eV, and no value from this spectrum is corrected for that. If p, d or f levels of Np form a band edge, spin–orbit coupling mixes them, which can brighten a weak or forbidden transition, though not one that parity forbids, and can shrink the spread between polarisations. r²SCAN misplaces the f levels of Np, so the transitions from or to them are unreliable."]}, "run_times": {"this_property": ["HSE06 single point with band energies, 2 runs (24 atoms, 30 k-points, bands at 8 k-points, spin-polarised): 7.1 to 9.3 min each on 16 vCPUs (Intel Xeon).", "PBEsol+U single point, 2 runs (24 atoms, 12 k-points, spin-polarised): 26 to 29 s each on 4 vCPUs (Intel Xeon).", "PBEsol+U search for the lowest filling of the orbitals (24 atoms, 12 k-points, spin-polarised, light settings): 65 s on 4 vCPUs (Intel Xeon).", "r²SCAN single point with independent-particle optics, 2 runs (24 atoms, 128 k-points, spin-polarised): 56 s (1 k-point for the optics, 89 empty bands) and 20 min (128 empty bands, k·p interpolation between the k-points) on 16 vCPUs (Intel Xeon).", "Together these used 10 vCPU-hours."]}}